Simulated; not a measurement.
{"formula": "Li2In2GeSe6", "space_group": "Cc", "property": "relaxed structure and ground state", "method": {"name": "LDA", "program": "dft", "in_general": "The crystal is relaxed with density functional theory in a plane-wave PAW code, using LDA, the local density approximation, with spin. DFT starts from a learned potential's guess (PET-MAD or PET-OMat) where that lies near the starting structure, and from the starting structure too where the guess goes far. A few collinear magnetic orders are tried wherever a moment survives, and the relaxation keeps the starting symmetry unless such an order lowers it. All this is at 0 K, for perfectly ordered crystals, without zero-point energy, spin–orbit coupling, a Hubbard U or long-range dispersion forces.", "caveats": ["Its PAW files were made for PBE, and in tests two programs' LDA formation energies typically differed by 0.01 eV per atom, and by 0.02 in oxides."]}, "structure": {"cell": {"a": 12.518, "b": 7.316, "c": 12.478, "beta": 110.59}, "sites": [["Li", "4a", 0, 0.0997, 0], ["Li", "4a", 0.2187, 0.2999, 0.6766], ["In", "4a", 0.031, 0.4042, 0.3216], ["In", "4a", 0.349, 0.0714, 0.0161], ["Ge", "4a", 0.2807, 0.2343, 0.2556], ["Se", "4a", 0.0251, 0.2537, 0.5062], ["Se", "4a", 0.1954, 0.267, 0.0585], ["Se", "4a", 0.2056, 0.9743, 0.3083], ["Se", "4a", 0.2419, 0.4851, 0.3514], ["Se", "4a", 0.402, 0.2339, 0.6282], ["Se", "4a", 0.4774, 0.2505, 0.3029]], "relaxed_in": "LDA", "starting_structure": "a measured one from the Crystallography Open Database", "before_relaxation": {"space_group": "Cc", "cell": {"a": 12.723, "b": 7.453, "c": 12.67, "beta": 109.83}, "sites": [["Li", "4a", 0, 0.099, 0], ["Li", "4a", 0.2073, 0.306, 0.6514], ["In", "4a", 0.0189, 0.4084, 0.3067], ["In", "4a", 0.3421, 0.0711, 0.0029], ["Ge", "4a", 0.2721, 0.2323, 0.2472], ["Se", "4a", 0.0131, 0.2558, 0.4877], ["Se", "4a", 0.1963, 0.264, 0.0536], ["Se", "4a", 0.1995, 0.9772, 0.3009], ["Se", "4a", 0.2247, 0.4853, 0.3295], ["Se", "4a", 0.3947, 0.2253, 0.6164], ["Se", "4a", 0.4654, 0.248, 0.299]]}}, "values": {"volume_Å3_per_atom": 24.31, "density_g_per_cm3": 4.91, "formation_energy_eV_per_atom": -0.664, "band_gap_eV": 1.12, "least_direct_gap_eV": 1.12, "magnetic_order": "none"}, "measured": ["Measured at an unlisted temperature: a = 12.723 Å, b = 7.453 Å, c = 12.670 Å and β = 109.83° (Yin et al., Inorganic Chemistry, 2012; COD 4329226). The relaxed volume is 5.3% smaller. In the measured cell, the relaxed fractional coordinates put every atom within 0.17 Å of its measured place."], "notes_on_the_results": {"notes": ["Relaxed Li₂In₂GeSe₆: space group Cc, 22 atoms in the primitive cell, 24.31 Å³ per atom, 4.91 g/cm³", "Neighbours: Li1 has 5 Se (4 at 2.60 to 2.63 and 1 at 3.17 Å) [distorted LiSe₅ trigonal bipyramid]. Li2 has 4 Se (3 at 2.62 and 1 at 2.63 Å) [LiSe₄, with angles of 87 to 124°]. In1 and In2 have 4 Se at 2.58 to 2.61 Å [InSe₄, with angles of 88 to 119°]. Ge has 4 Se (3 at 2.32 and 1 at 2.33 Å) [GeSe₄ tetrahedron, angles 103 to 118°]. Se1 and Se5 have 2 In at 2.58 to 2.59 Å and 2 Li at 2.60 to 2.63 Å. Se2, Se3 and Se6 have 1 Ge at 2.32 Å, 1 In at 2.60 to 2.61 Å and 1 Li at 2.60 to 2.63 Å. Se4 has 1 Ge at 2.33 Å, 1 In at 2.60 Å and 2 Li at 2.62 and 3.17 Å. The shortest Li–Ge distance is 3.52 Å, In–Ge 3.59 Å, In–In 3.87 Å and Li–In 3.97 Å.", "DFT ends in this structure both from the starting structure and from a learned potential's guess.", "Formation energy: −0.664 eV per atom, from bcc Li (space group Im-3m), tetragonal In (space group I4/mmm), Ge (space group Fd-3m) and trigonal Se (space group P3_121).", "Magnetism: no moments survive from a start with parallel spins.", "Band gap (LDA): 1.12 eV, direct, at Γ."]}, "run_times": {"this_calculation": ["The learned potential PET-MAD, first guess at the structure, which DFT may not use (22 atoms): 12 s on 4 vCPUs (AMD EPYC).", "LDA single point, 3 runs (22 atoms): from 47 s to 49 s (both of those: 18 k-points, spin-polarised) on 4 vCPUs, summing to 2.4 min.", "LDA relaxation (22 atoms, 18 k-points, 7 steps): 21 s on 16 vCPUs (Intel Xeon).", "LDA relaxation (22 atoms, 15 k-points, 5 steps): 35 s on 4 vCPUs (Intel Xeon).", "LDA single point with band energies (22 atoms, 24 k-points, bands at 54 k-points): 30 s on 16 vCPUs (Intel Xeon).", "LDA single point with band energies (22 atoms, 24 k-points, bands at 5 k-points): 23 s on 4 vCPUs (AMD EPYC).", "Together these used 28 vCPU-minutes."]}}